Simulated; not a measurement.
{"material": "amorphous La₅₈Ge₂₄Hf₁₈ oxide", "family": "optical oxide films and glasses", "design": {"base": "La", "second": "Hf", "second_percent": 18, "third": "Ge", "third_percent": 24, "fourth": null, "fourth_percent": 0}, "nominal_atomic_percent": {"Ge": 8.86, "Hf": 6.64, "La": 21.4, "O": 63.1}, "method": "One cell of this glass, which learned potentials quenched from the melt and DFT then relaxed. One cell's values scatter about the glass's. Springs kept the hot anions from pairing. So fast a quench leaves more disorder than a real glass has, and the composition may really crystallise or unmix. VASP then calculated the cells in r²SCAN+rVV10 at one k-point, without spin. A cell counts as relaxed if no force is over 0.15 eV/Å. A learned potential proposes how the ions follow a strain or a field, and directions in which it slides are pinned. That can leave one cell's modulus a fifth too high. The moduli are Voigt's averages, an upper bound. Neighbours are counted within 1.32 times the cation's usual distance to its three nearest anions, and their means are over the cations. The mean bond length averages each kind of bond's median. The formation energy is from the elements' crystals and molecules, whose runs had their own cutoff and k-meshes, with no correction. The electrons' responses are plain r²SCAN's. The spectrum is of independent electrons on a finer mesh, with the empty bands raised by HSE06's shift. Tauc's line is fitted where α is 30,000 to 200,000 per cm, and no gap is given where it ends well below the cells' lowest transitions. The index is at 633 nm, from ε∞ in a finite field, with that spectrum's dispersion.", "check_against_measurements": {"summary": "Against measurements on dense films and bulk glasses of oxides and oxynitrides, this method's mean error, and its root-mean-square error in a change, were: density 1% low and 5% (45 cases); Young's modulus 18% low and 21% (29 cases); index 1% high and 3% (34 cases); dielectric constant κ 3% low and 37% (76 cases); Tauc gap 13% low and 23% (31 cases, and 1 with no value). Over amorphous materials of all sorts, they were 1% high and 2% for 50 bond lengths, and 1% high and 13% for 53 coordination numbers. No formation energy or thermal conductivity was compared.", "properties": {"density": {"bar": "met", "least_change_taken_as_resolved": "12%"}, "Young's modulus": {"bar": "missed, with an error in a change of 21% (23% among films), against a bar of 11% and 64% for predicting no change", "least_change_taken_as_resolved": "26%"}, "refractive index": {"bar": "missed, with an error in a change of 4.1% among films, against a bar of 3.5% and 19% for predicting no change", "least_change_taken_as_resolved": "7%"}, "dielectric constant κ": {"bar": "missed, with an error in a change of 37% (45% among films), against a bar of 15% and 90% for predicting no change", "least_change_taken_as_resolved": "57%"}, "Tauc gap": {"bar": "missed, with an error in a change of 23%, against a bar of 9% and 39% for predicting no change", "least_change_taken_as_resolved": "26%"}, "mean bond length": {"bar": "missed, with an error in a change of 2.7% among films, against a bar of 2% and 22% for predicting no change", "least_change_taken_as_resolved": "4%"}, "mean coordination number": {"bar": "missed, with an error in a change of 13% (15% among films), against a bar of 10% and 69% for predicting no change", "least_change_taken_as_resolved": "17%"}}}, "known_limit": "In the comparison with measurements, five of nine films with much La or Zr had a calculated κ of 1.6 to 1.8 times the measured one, though two of LaLuO₃ had a third too little. So a rise in κ that comes from adding either may not be real.", "atoms_in_the_cell": {"Ge": 9, "Hf": 7, "La": 22, "O": 65}, "density_g_per_cm3": 6.36, "youngs_modulus_gpa": 85.401, "mean_coordination": 6.289, "mean_bond_length_angstrom": 2.331, "formation_energy_ev_per_atom": -3.284, "bulk_modulus_gpa": 80.095, "shear_modulus_gpa": 32.293, "failures": [], "structure_from_the_learned_potential": {"cubic_cell_side_angstrom": 11.671, "positions_angstrom": {"Ge": [[9.704, 1.969, 0.774], [7.018, 1.326, 7.838], [9.772, 9.648, 8.692], [2.486, 1.228, 3.487], [10.787, 10.693, 1.408], [8.885, 8.227, 2.786], [2.667, 9.554, 7.77], [5.966, 5.024, 7.576], [6.063, 5.627, 0.254]], "Hf": [[1.336, 1.537, 0.163], [9.458, 4.195, 6.508], [11.661, 7.045, 7.739], [7.684, 11.372, 2.596], [0.39, 4.076, 2.206], [8.138, 3.766, 9.957], [2.837, 4.493, 0.3]], "La": [[3.613, 6.592, 2.978], [5.307, 1.984, 1.216], [10.799, 1.79, 4.409], [4.839, 9.994, 4.488], [4.003, 11.087, 10.271], [2.232, 9.576, 1.567], [1.885, 3.724, 5.929], [10.357, 7.674, 11.191], [3.454, 7.252, 10.144], [7.12, 7.283, 5.484], [0.255, 0.816, 7.908], [4.076, 2.934, 9.139], [0.432, 4.059, 9.384], [6.623, 8.922, 8.528], [5.986, 8.77, 0.9], [11.595, 6.662, 4.233], [3.37, 6.845, 6.523], [0.75, 10.009, 4.758], [6.529, 2.529, 4.813], [7.715, 11.552, 10.68], [8.521, 10.951, 5.899], [8.484, 4.795, 2.438]], "O": [[10.38, 8.773, 3.467], [6.029, 6.328, 1.854], [6.126, 9.995, 10.52], [2.108, 11.037, 8.436], [7.653, 4.878, 11.649], [6.112, 11.278, 1.345], [6.275, 4.321, 9.151], [9.063, 10.446, 1.286], [6.701, 3.268, 2.717], [11.185, 8.698, 8.99], [4.927, 4.28, 0.192], [10.292, 5.977, 6.451], [7.513, 9.336, 3.225], [9.23, 4.403, 8.544], [5.871, 6.787, 7.616], [8.639, 6.739, 3.784], [1.237, 5.506, 7.475], [3.152, 2.437, 11.584], [6.546, 9.393, 6.048], [2.71, 4.861, 9.983], [5.501, 1.991, 7.334], [2.08, 2.682, 7.992], [10.237, 2.918, 2.135], [5.468, 1.204, 10.591], [9.672, 3.007, 11.06], [7.063, 11.276, 8.142], [0.137, 11.071, 2.735], [2.934, 9.496, 6.041], [0.202, 4.071, 4.2], [0.586, 1.702, 10.032], [2.32, 11.527, 0.227], [9.088, 0.442, 3.784], [1.579, 1.455, 4.996], [4.949, 7.369, 4.848], [0.864, 3.746, 0.182], [7.212, 4.702, 6.373], [1.955, 7.995, 8.268], [0.329, 8.091, 6.05], [2.404, 5.81, 4.881], [10.924, 5.682, 2.011], [11.566, 9.42, 0.487], [4.316, 4.593, 7.134], [11.263, 6.197, 9.669], [8.9, 8.995, 7.3], [2.316, 4.637, 2.264], [2.801, 11.152, 3.454], [10.919, 11.472, 5.911], [8.723, 9.161, 10.058], [11.018, 2.938, 6.732], [8.924, 3.63, 4.637], [10.901, 0.669, 0.528], [4.372, 8.883, 2.517], [8.606, 7.626, 1.17], [8.105, 1.314, 1.047], [4.238, 9.24, 8.538], [6.491, 0.154, 4.228], [8.126, 1.643, 6.494], [7.791, 1.922, 9.309], [3.038, 6.515, 0.552], [4.038, 2.035, 3.37], [1.616, 8.097, 3.318], [5.768, 6.953, 10.806], [9.928, 11.371, 8.752], [1.305, 1.938, 2.293], [3.692, 9.126, 11.441]]}}, "structure_relaxed_by_dft": {"cubic_cell_side_angstrom": 11.613, "positions_angstrom": {"Ge": [[9.665, 1.914, 0.798], [6.971, 1.314, 7.817], [9.778, 9.561, 8.645], [2.495, 1.243, 3.503], [10.647, 10.378, 1.707], [8.727, 8.22, 2.654], [2.728, 9.515, 7.733], [5.935, 4.973, 7.546], [6.042, 5.598, 0.246]], "Hf": [[1.242, 1.48, 0.198], [9.405, 4.143, 6.455], [11.582, 7.033, 7.676], [7.597, 11.372, 2.552], [0.352, 4.084, 2.185], [8.107, 3.724, 9.916], [2.76, 4.48, 0.279]], "La": [[3.621, 6.545, 2.948], [5.239, 1.991, 1.181], [10.761, 1.742, 4.349], [4.898, 9.922, 4.427], [4.051, 11.06, 10.241], [2.222, 9.548, 1.541], [1.842, 3.714, 5.901], [10.337, 7.575, 11.209], [3.448, 7.208, 10.083], [7.18, 7.224, 5.501], [0.265, 0.801, 7.877], [4.026, 2.917, 9.123], [0.367, 4.024, 9.322], [6.634, 8.845, 8.521], [5.944, 8.745, 0.877], [11.537, 6.667, 4.187], [3.409, 6.796, 6.476], [0.893, 10.043, 4.811], [6.38, 2.53, 4.816], [7.89, 11.448, 10.59], [8.482, 10.915, 5.886], [8.408, 4.751, 2.46]], "O": [[10.268, 8.974, 3.041], [5.982, 6.271, 1.865], [6.188, 9.998, 10.487], [2.168, 11.023, 8.343], [7.621, 4.818, 11.612], [5.941, 11.25, 1.414], [6.242, 4.272, 9.12], [8.924, 10.396, 1.221], [6.626, 3.257, 2.706], [11.244, 8.705, 8.944], [4.858, 4.287, 0.157], [10.207, 5.953, 6.407], [7.38, 9.303, 3.17], [9.206, 4.343, 8.494], [5.828, 6.736, 7.614], [8.733, 6.823, 3.766], [1.21, 5.498, 7.398], [3.082, 2.441, 11.549], [6.565, 9.311, 6.026], [2.661, 4.865, 9.908], [5.444, 1.968, 7.321], [2.023, 2.661, 7.972], [10.157, 2.93, 2.138], [5.407, 1.296, 10.504], [9.622, 2.953, 11.012], [7.033, 11.196, 8.085], [0.222, 11.047, 2.793], [3.032, 9.438, 6.004], [0.154, 4.112, 4.18], [0.518, 1.663, 10.002], [2.338, 11.488, 0.211], [9.105, 0.324, 3.716], [1.558, 1.388, 5.012], [5.013, 7.25, 4.815], [0.801, 3.712, 0.175], [7.183, 4.673, 6.339], [1.981, 7.954, 8.175], [0.249, 8.126, 5.988], [2.394, 5.793, 4.837], [10.873, 5.722, 1.944], [11.505, 9.328, 0.559], [4.3, 4.529, 7.046], [11.143, 6.179, 9.573], [8.91, 8.888, 7.25], [2.278, 4.627, 2.249], [2.876, 11.125, 3.422], [10.861, 11.398, 5.903], [8.722, 9.06, 10.002], [10.974, 2.896, 6.685], [8.853, 3.634, 4.577], [10.833, 0.607, 0.646], [4.327, 8.796, 2.505], [8.43, 7.554, 1.076], [8.021, 1.317, 1.049], [4.274, 9.19, 8.532], [6.493, 0.19, 4.256], [8.074, 1.679, 6.466], [7.783, 1.883, 9.274], [2.955, 6.515, 0.544], [4.02, 2.111, 3.462], [1.569, 8.125, 3.345], [5.766, 6.927, 10.727], [9.837, 11.299, 8.729], [1.288, 1.957, 2.331], [3.722, 9.086, 11.374]]}}, "run_times": ["melt and quench on the learned potential PET-MAD-S 1.6 (with VASP's single points, to correct its pressure), 6 runs (100 to 103 atoms): 6,659 to 15,418 s each on 4 vCPUs (AMD EPYC).", "r²SCAN+rVV10 relaxation in VASP, 6 runs (100 to 103 atoms): 1,189 to 11,171 s each on 16 vCPUs (AMD EPYC, Intel Xeon).", "r²SCAN response to a field in VASP, 4 runs (100 to 103 atoms): 2,263 to 6,027 s each on 16 vCPUs (AMD EPYC, Intel Xeon).", "r²SCAN+rVV10 force constants in VASP, 4 runs (100 to 103 atoms): 2,399 to 4,373 s each on 16 vCPUs (AMD EPYC, Intel Xeon).", "r²SCAN+rVV10 elastic constants in VASP, 6 runs (100 to 103 atoms): 5,272 to 9,295 s each on 16 vCPUs (AMD EPYC, Intel Xeon).", "HSE06 levels in VASP, 4 runs (100 to 103 atoms): 395 to 722 s each on 16 vCPUs (AMD EPYC, Intel Xeon).", "r²SCAN optical spectrum in VASP, 4 runs (100 to 103 atoms): 869 to 2,127 s each on 16 vCPUs (AMD EPYC, Intel Xeon)."]}